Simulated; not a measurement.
{"formula": "Ca2Ir2In3Al", "space_group": "Cm", "property": "Mössbauer parameters", "of": {"nucleus": "193Ir"}, "method": {"name": "r²SCAN", "program": "dft", "known_error": "These runs use's own PAW data, which differ from the ground state's."}, "notes": ["Spin–orbit coupling is left out, which can move the gradients at and beside Ir and In. In our tests it moved some heavy elements' by next to nothing, and Bi's in Bi₂Se₃ by over half."], "values": {"sites": {"Ir1": {"isomer_shift_mm_per_s": 0.66, "quadrupole_splitting_mm_per_s": 1.64, "Vzz_1e21_V_per_m2": 9.8, "asymmetry": 0.74, "Vzz_axis": "at 77° to its shortest bond (to Al)"}, "Ir2": {"isomer_shift_mm_per_s": 0.52, "quadrupole_splitting_mm_per_s": -1.57, "Vzz_1e21_V_per_m2": -9.85, "asymmetry": 0.45, "Vzz_axis": "at 32° to its shortest bond (to Al)"}}, "mean_isomer_shift_mm_per_s": 0.59}, "structure": {"cell": {"a": 10.558, "b": 4.201, "c": 7.814, "beta": 90.38}, "sites": [["Ca", "2a", 0, 0, 0], ["Ca", "2a", 0.1275, 0, 0.5202], ["Ir", "2a", 0.2745, 0, 0.9866], ["Ir", "2a", 0.8372, 0, 0.5115], ["In", "2a", 0.4091, 0, 0.3017], ["In", "2a", 0.4213, 0, 0.7027], ["In", "2a", 0.7042, 0, 0.2014], ["Al", "2a", 0.7317, 0, 0.8108]], "relaxed_in": "r²SCAN", "starting_structure": "a calculated one from the Open Quantum Materials Database"}, "ground_state": {"method": "r²SCAN", "program": "dft", "energy_above_hull_meV_per_atom": 99, "magnetic_order": "none"}, "notes_on_the_results": {"notes": ["The parameters are for atoms at rest. Velocities are for the γ ray of 73 keV. The splitting has the sign of eQVzz, for the ground level's tabulated quadrupole moment Q of +751 mb (Stone, IAEA, INDC(NDS)-0833, 2021). A site's number counts its element's sites in the structure's order.", "By Löwdin's projections in the DFT code, Ir1's d orbitals hold 8.30 electrons, and dxy + dx²−y² − (dxz + dyz)/2 − dz² is −0.11, with z along the axis of Vzz; Ir2's d orbitals hold 8.30 electrons, and dxy + dx²−y² − (dxz + dyz)/2 − dz² is +0.09, with z along the axis of Vzz. These counts move charge from anions to cations, so they compare only between sites with like neighbours, and to about 0.03 electron. A positive imbalance makes Vzz more positive, but uneven p orbitals, which aren't counted, often outweigh it.", "The isomer shift is against Ir metal, from the density at the nucleus by a straight line that is fitted to the measured shifts of 7 sites. So few sites make the known error itself unsure, and five of them are complex ions, which we calculated in salts of our own choice."]}, "run_times": {"this_property": ["r²SCAN single point with electric field gradients (8 atoms, 2,240 k-points): 40 s on 16 vCPUs (Intel Xeon).", "r²SCAN single point with electric field gradients on a coarser k-mesh as a check (8 atoms, 1,024 k-points): 2.6 min on 4 vCPUs (Intel Xeon).", "r²SCAN single point (8 atoms, 540 k-points): 18 s on 16 vCPUs (AMD EPYC).", "Together these used 26 vCPU-minutes."]}}